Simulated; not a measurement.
{"step": "C2H4* → CH2CH* + H*", "face": "ε-TaN(10-11)", "about": "Part of a network of reactions for the thermal atomic layer deposition of TaN on itself. The slab was cut from the crystal at rev-vdW-DF2's lattice (a = 5.210, c = 2.913 Å), and is 9.2 Å thick, with its lowest 58% of atoms held and N outermost. In rev-vdW-DF2 it had the lowest surface energy of 12 endings with the film's own formula, of 4 low-index faces that aren't polar, each in its smallest cell. In rev-vdW-DF2's tests of this slab with Cl, CO and an adatom, a finer k-mesh than the energies' moved an energy of adsorption by up to 0.02 eV (0.7%), a wider cell (where the site was the same) by 0.006 eV (0.3%), and more held layers by 0.03 eV (1.1%), where the percentages are of those energies' mean size. Vibrations are taken on a rigid slab, so by the reduced mass the stretch of a bond to one of its N, other than H's, can be a quarter or more too low. The film is taken to be this form of the crystal, though it may grow in another, or be amorphous.", "method": "Plane-wave PAW DFT in our DFT code. rev-vdW-DF2 made the structures and vibrations, from starts that learned potentials proposed, and r²SCAN+rVV10, optB88-vdW and RPBE are single points on those structures. optB88-vdW is close kin to rev-vdW-DF2, so their agreement shows little, and RPBE has no dispersion, so it binds large fragments too weakly. A star marks what is adsorbed. Each fragment is alone in its cell on a clean face, where a film that grows is crowded and rough. Energies are electronic, with no zero-point energy unless they say so. The slab is Ta48N48, with its lowest 56 atoms held, in a cell of 1.12 nm² by 25 Å, with a dipole correction. Its k-mesh is 2×2 shifted for structures and 3×3 shifted for energies, which are extrapolated from a Gaussian smearing of 0.2 eV. Each energy had a search for lower electronic states. rev-vdW-DF2's also tested for a magnet, and the other methods have spin only where it found one. Wavenumbers are with the slab held still, so by the reduced mass the stretch of a bond to one of its atoms is too low, by up to about half where that atom is much the lighter. Reactants and products are each at their lowest found, and apart, from runs that aren't among those timed here. Free molecules and solids were relaxed in rev-vdW-DF2 too, in cells and meshes of their own, and each method has one cutoff for them and the slab. Atoms count as bonded within 1.22 times the sum of their covalent radii plus 0.1 Å, and hollows of different stacking aren't told apart.", "search": "The learned potential PET-MAD began 18 scans and 40 guesses with the bonds half made, and refined the lowest, which it also tried at 24 other places. Another learned potential climbed from 32 copies of the lowest tops. DFT tried 3 of the lowest paths, and a lower one may exist. Moves between sites and conformers are taken to be faster than the step. One calculator jumped between all these structures, which is the likely cause of any warning on its trajectory's energy.", "known_errors": ["Against 15 barriers of small molecules on Ru, Rh, Ir and NiAl, derived from measurements (three are those of functionals that match molecular beams, one of them RPBE), the mean absolute error was 0.41 eV (46% of the mean size) in rev-vdW-DF2, 0.50 (55%) in r²SCAN+rVV10, 0.35 (39%) in optB88-vdW and 0.16 (18%) in RPBE. On average rev-vdW-DF2 put the 7 from the gas 0.56 eV (77%) too low, the 5 splittings on the surface 0.29 eV (31%) too low and the 3 recombinations 0.28 eV (22%) too high. In rev-vdW-DF2, 29 differences between them of over 0.2 eV (0.87 on average) were 58% off, and 86% had the right sign. So rev-vdW-DF2 missed our pass mark (0.2 eV and 25%, with differences under 50% off and 85% right in sign). RPBE met it. Trends between faces are barely tested. No measured case had a halogen, a precursor or a large ligand, or was on Mo or a silicide.", "A random 162 steps were searched again on PET-MAD alone, about three times as hard and from another seed. In rev-vdW-DF2 its top was over 0.1 eV lower (about 14% of a typical barrier) in 24, and that much higher in 11. Only 10 of the lower ones were converged saddles that lead to the products, and those were at most 0.5 eV lower.", "As a test of the program alone, VASP made r²SCAN+rVV10 single points on the same structures for 1099 steps of smaller fragments without spin. Its barriers differed from our DFT code's by a mean 0.004 eV (0.6% of their mean size), and by at most 0.03."], "outcome": "The top is a saddle that was converged on DFT's forces, with a negative curvature along its mode. DFT relaxations from its two sides gave the structures before and after it. Those could stop at 0.05 eV/Å, so either may be a shelf and no true minimum.", "top_above_the_reactants_eV": {"rev-vdW-DF2": 0.74, "r²SCAN+rVV10": 0.82, "optB88-vdW": 0.74, "RPBE": 0.75, "range": "0.08 eV, 10% of their mean size (0.08 eV without RPBE)"}, "top_above_the_free_molecule_eV": {"rev-vdW-DF2": -1.32, "r²SCAN+rVV10": -1.54, "optB88-vdW": -1.31, "RPBE": -0.55, "range": "0.99 eV, 84% of their mean size (0.23 eV without RPBE)", "signs": "agree"}, "reaction_energy_eV": {"rev-vdW-DF2": -0.45, "r²SCAN+rVV10": -0.49, "optB88-vdW": -0.39, "RPBE": -0.17, "range": "0.32 eV, 85% of their mean size (0.10 eV without RPBE)", "signs": "agree"}, "rates": {"about": "By transition-state theory, at kT/h over the highest in free energy of the top and the two sides, with no tunnelling, diffusion or count of equivalent paths. Where two fragments meet, a constant is per site, and is to be multiplied by both coverages. The adsorbate's atoms vibrate harmonically on a rigid slab, with imaginary modes and those under 50 cm⁻¹ raised to that, which understates the entropy of what is loosely bound.", "°C": [200, 300, 400], "forward": {"rev-vdW-DF2_zero_point_change_to_the_top_eV": -0.11, "rev-vdW-DF2_prefactor_over_the_top_at_300_°C_per_s": "3.4e+12", "log10_rate_constant_per_s": {"rev-vdW-DF2": [5.8, 7.0, 7.9], "r²SCAN+rVV10": [5.0, 6.3, 7.3], "optB88-vdW": [5.8, 7.0, 7.8], "RPBE": [5.7, 6.9, 7.8], "range": [0.8, 0.7, 0.6], "range_without_RPBE": [0.8, 0.7, 0.6]}}, "backward": {"rev-vdW-DF2_zero_point_change_to_the_top_eV": 0.01, "rev-vdW-DF2_prefactor_over_the_top_at_300_°C_per_s": "1.6e+13", "log10_rate_constant_per_s": {"rev-vdW-DF2": [0.3, 2.6, 4.2], "r²SCAN+rVV10": [-1.0, 1.6, 3.3], "optB88-vdW": [0.9, 3.1, 4.7], "RPBE": [3.2, 5.0, 6.3], "range": [4.2, 3.4, 3.0], "range_without_RPBE": [1.9, 1.5, 1.4]}}, "from_the_gas": {"about": "Of an ideal gas that is trapped at every collision, and then either leaves or takes this step, on 15 sites a nm².", "collisions_per_site_and_s_at_10_Pa": [15000.0, 14000.0, 13000.0], "log10_chance_per_collision": {"rev-vdW-DF2": [0.0, 0.0, 0.0], "r²SCAN+rVV10": [0.0, 0.0, 0.0], "optB88-vdW": [0.0, 0.0, 0.0], "RPBE": [0.0, 0.0, -0.1], "range": [0.0, 0.0, 0.1], "range_without_RPBE": [0.0, 0.0, 0.0]}}}, "in_rev-vdW-DF2": {"apart": {"C2H4*": "C to 2 Ta; C to 1 Ta", "CH2CH*": "C to 3 Ta; C to 2 Ta; H to 1 Ta", "H*": "H to 2 Ta"}, "along_the_path": {"before": {"eV_against_the_top_on_the_structures_mesh": -0.36, "parting_C1–H3_Å": 1.1, "bonded": "C to 2 Ta; C to 1 Ta"}, "top": {"eV_against_the_top_on_the_structures_mesh": 0.0, "parting_C1–H3_Å": 1.4, "bonded": "C to 2 Ta; H to 2 Ta; C to 1 Ta"}, "after": {"eV_against_the_top_on_the_structures_mesh": -0.48, "parting_C1–H3_Å": 2.35, "bonded": "C to 2 Ta; H to 2 Ta; C to 1 Ta"}}, "at_the_top": {"bonds_to_the_slab_Å": {"C1–Ta(s)": [2.37, 2.37], "H3–Ta(s)": [1.94, 2.18], "C4–Ta(s)": [2.29]}, "own_bonds_Å": {"C1–H2": 1.1, "C1–H3": 1.4, "C1–C4": 1.45, "C4–H5": 1.09, "C4–H6": 1.1}, "bader_charge_e": -0.92, "bader_charges_e": {"C1": -0.49, "H2": 0.04, "H3": -0.24, "C4": -0.28, "H5": 0.04, "H6": 0.01}, "work_function_eV": {"clean": 4.28, "with_it": 4.25}, "d_band_centre_of_the_bonded_atoms_when_clean_eV": 0.94, "largest_move_of_a_slab_atom_Å": 0.18, "wavenumbers_cm-1": "602i 172 212 329 395 468 693 831 877 927 1101 1127 1199 1404 1521 2938 2983 3067", "structure_Å": "C1 0.00 0.00 1.05; H2 0.37 -0.80 1.72; H3 1.28 -0.01 0.47; C4 -0.15 1.33 1.60; H5 -1.15 1.78 1.53; H6 0.40 1.59 2.51; Ta(s) -1.26 -0.90 -0.75; Ta(s) 0.83 1.64 -0.44; Ta(s) 2.20 -0.95 -1.27"}}, "notes": ["No barrier was sought between the gas and its adsorbed state."], "run_times": ["a search for a fragment's poses with the learned potential PET-MAD (102 atoms): 149 s on 16 vCPUs (AMD EPYC).", "a search for a step's saddles with the learned potential PET-MAD (102 atoms): 1,212 s on 16 vCPUs (Intel Xeon).", "rev-vdW-DF2 search for a saddle and its ends in our DFT code, with the learned potential PET-MAD choosing the steps (102 atoms): 2,062 s on 16 vCPUs (Intel Xeon).", "rev-vdW-DF2 relaxation of a slab in our DFT code (96 atoms): 72 s on 16 vCPUs (AMD EPYC).", "rev-vdW-DF2 single point on a slab in our DFT code, with a search for lower electronic states, 3 runs (96 to 102 atoms): 51 to 1,028 s each on 16 vCPUs (AMD EPYC, Intel Xeon).", "r²SCAN+rVV10 single point on a slab in our DFT code, with a search for lower electronic states, 2 runs (96 to 102 atoms): 514 to 537 s each on 16 vCPUs (Intel Xeon).", "optB88-vdW single point on a slab in our DFT code, with a search for lower electronic states, 2 runs (96 to 102 atoms): 78 to 103 s each on 16 vCPUs (AMD EPYC).", "RPBE single point on a slab in our DFT code, with a search for lower electronic states, 2 runs (96 to 102 atoms): 153 to 287 s each on 16 vCPUs (Intel Xeon).", "searches for saddles and their ends with a learned potential, and not DFT (102 atoms): 9 s on one shared H100.", "rev-vdW-DF2 force constants of an adsorbate by finite differences in our DFT code (102 atoms): 733 s on 16 vCPUs (AMD EPYC)."]}